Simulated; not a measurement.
{"formula": "Sc3BiPO", "space_group": "P2_1/m", "property": "plasma frequency and Fermi velocity", "method": {"name": "r²SCAN", "program": "The DFT code and BoltzTraP2 26.3.1", "known_error": "In our tests on 28 metals, its plasma frequencies missed the measured ones by 13% in the median and were mostly too high, most of all in the magnets Fe and FeSn, at 1.7 and 2.6 times the measured."}, "notes": ["BoltzTraP2 interpolated the bands from 592 irreducible k-points. The sums over the Fermi surface are at 300 K, without spin–orbit coupling. The plasma frequency is Drude's, unscreened. All electrons are taken to have one mean free path λ, which isn't calculated. Correlations that make electrons heavier are left out."], "structure": {"cell": {"a": 8.22, "b": 3.83, "c": 8.329, "beta": 102.91}, "sites": [["Sc", "2e", 0.0698, 0.25, 0.3531], ["Sc", "2e", 0.3419, 0.25, 0.9819], ["Sc", "2e", 0.6293, 0.25, 0.3428], ["Bi", "2e", 0.6779, 0.25, 0.7213], ["P", "2e", 0.1527, 0.25, 0.6717], ["O", "2e", 0.5909, 0.25, 0.0886]], "relaxed_in": "r²SCAN", "starting_structure": "a calculated one from the Alexandria database"}, "values": {"plasma_frequency_eV": 2.05, "rms_fermi_velocity_1e5_m_per_s": 2.76, "resistivity_times_mean_free_path_1e-16_ohm_m2": 35.0, "lowest_plasma_frequency_eV": 1.42, "highest_plasma_frequency_eV": 2.53, "resistivity_times_mean_free_path_along_best_axis_1e-16_ohm_m2": 24.0, "resistivity_times_mean_free_path_along_worst_axis_1e-16_ohm_m2": 62.1}, "ground_state": {"method": "r²SCAN", "program": "dft", "energy_above_hull_meV_per_atom": 95, "magnetic_order": "none"}, "notes_on_the_results": {"notes": ["The plasma frequency is 2.53 eV along b, 2.04 at 5° from the normal to the bc plane and 1.42 at 5° from c, with a root mean square of 2.05. On their own k-mesh, these sums have 0.45 states per eV and atom at the Fermi level.", "The resistivity times λ is 24.0 × 10⁻¹⁶ Ω m² along b, 35.7 normal to the bc plane and 62.1 along c, with a harmonic mean of 35.0."]}, "run_times": {"this_property": ["r²SCAN single point with band energies, 5 runs (12 atoms, 160 k-points): from 13 s to 34 s (both of those: bands at 320 k-points) on 16 vCPUs, summing to 2.0 min.", "BoltzTraP2, band interpolation and Boltzmann transport, 3 runs (12 atoms, 6 bands): from 2 s (231 irreducible k-points) to 4 s (592 irreducible k-points) on 4 vCPUs (AMD EPYC), summing to 9 s.", "Together these used 33 vCPU-minutes."]}}